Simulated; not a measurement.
{"formula": "PdAu3", "space_group": "Pm-3m", "property": "relaxed structure and ground state", "method": {"name": "r²SCAN0", "program": "dft", "in_general": "The crystal is relaxed with density functional theory in a plane-wave PAW code, using r²SCAN0, a hybrid of r²SCAN with a quarter of exact exchange, with spin. DFT starts from a learned potential's guess (PET-MAD or PET-OMat) where that lies near the starting structure, and from the starting structure too where the guess goes far. A few collinear magnetic orders are tried wherever a moment survives, and the relaxation keeps the starting symmetry unless such an order lowers it. All this is at 0 K, for perfectly ordered crystals, without zero-point energy, spin–orbit coupling, a Hubbard U or long-range dispersion forces. Here r²SCAN relaxes each crystal first and searches its magnetic orders. r²SCAN0 then relaxes it again on a coarser k-mesh, and its energy is corrected to the usual mesh by the change that r²SCAN shows between the two. In HSE06, where we tested it, that leaves an error of about 2 meV per atom in an insulator, and up to 20 in a metal. Where both functionals give a crystal no moments and a gap of over 0.15 eV, and r²SCAN shows that the coarser mesh displaces its structure, that is corrected in the same way.", "caveats": ["It usually exists as a random alloy. This is an ordered model of it, of the Cu₃Au type."]}, "notes": ["r²SCAN0 began from r²SCAN's result, and ran on a coarser k-mesh. Its energy is corrected to the usual mesh by the change that r²SCAN shows between the two, which in a metal leaves it uncertain by 5 to 20 meV per atom."], "values": {"volume_Å3_per_atom": 16.73, "density_g_per_cm3": 17.3, "formation_energy_eV_per_atom": -0.112, "band_gap_eV": 0.0, "magnetic_order": "none"}, "structure": {"cell": {"a": 4.06}, "sites": [["Pd", "1a", 0, 0, 0], ["Au", "3c", 0, 0.5, 0.5]], "relaxed_in": "r²SCAN0", "starting_structure": "a calculated one from the Materials Project", "before_relaxation": {"space_group": "Pm-3m", "cell": {"a": 4.071}, "sites": [["Pd", "1a", 0, 0, 0], ["Au", "3c", 0, 0.5, 0.5]]}}, "notes_on_the_results": {"notes": ["Relaxed PdAu₃: space group Pm-3m, 4 atoms in the primitive cell, 16.73 Å³ per atom, 17.30 g/cm³", "Neighbours: Pd has 12 Au at 2.87 Å [cuboctahedron]. Au has 4 Pd at 2.87 Å and 8 Au at 2.87 Å [cuboctahedron].", "Formation energy: −0.112 eV per atom, from fcc Pd (space group Fm-3m, ferromagnetic in the lowest state that our search found in r²SCAN0, unlike the real metal) and fcc Au (space group Fm-3m).", "Magnetism: no moments. No lower state with moments came from a search in r²SCAN, or from a start with high spins in r²SCAN0.", "r²SCAN had relaxed the crystal to 16.82 Å³ per atom.", "Band gap (r²SCAN0): none, so it is a metal."]}, "run_times": {"this_calculation": ["The learned potential PET-MAD, first guess at the structure, which DFT may not use (4 atoms): 17 s on 4 vCPUs (AMD EPYC).", "r²SCAN single point, 6 runs (4 atoms): from 3 s (128 k-points, spin-polarised) to 5 s (3,456 k-points) on 4 vCPUs (AMD EPYC), summing to 20 s.", "r²SCAN relaxation, 2 runs (4 atoms): 4 s (9×9×9 k-mesh, 5 steps) and 7 s (3,456 k-points, 4 steps) on 4 vCPUs (AMD EPYC).", "r²SCAN0 single point, 3 runs (4 atoms, 500 k-points): from 34 s to 75 s (spin-polarised) on 16 vCPUs (Intel Xeon), summing to 2.7 min.", "r²SCAN0 relaxation (4 atoms, 500 k-points, 4 steps): 1.8 min on 16 vCPUs (Intel Xeon).", "Together these used 76 vCPU-minutes."]}}